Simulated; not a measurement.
{"formula": "C6H17Ag2N3O5S2", "space_group": "P2_1", "property": "spin–orbit splittings at the band edges", "method": {"name": "r²SCAN with spin–orbit coupling", "program": "dft", "known_error": "In our tests on 11 semiconductors with no atom heavier than tellurium, r²SCAN's split-off energies were typically 5% under the measured ones (in Carrier and Wei, arXiv:cond-mat/0403409), while its gaps are usually too narrow, and its spin splittings have had only one test against measurement (Sakano et al., arXiv:1205.3005)."}, "notes": ["The bands, and so the gap, were made self-consistent with spin–orbit coupling, with no atom moved.", "Coordinates of k are in the reciprocal axes of the conventional cell.", "The remaining notes are on the crystal's structure and ground state.", "r²SCAN+rVV10 puts Cu's and Ag's filled d levels too high, so such a compound's gap is typically 0.6 to 1.1 eV too narrow, and can close."], "values": {"r²SCAN_gap_without_the_coupling_eV": 2.57, "r²SCAN_gap_with_the_coupling_eV": 2.54, "valence_top_at": "near k = (0.42, 0, −0.42)", "conduction_bottom_at": "Γ", "valence_spin_splitting_meV": 7, "valence_spin_splitting_coefficient_α_eV_Å": 0.07, "conduction_spin_splitting_meV": 0, "conduction_spin_splitting_coefficient_α_eV_Å": "under 0.05"}, "structure": {"cell": {"a": 9.131, "b": 4.695, "c": 16.043, "beta": 105.31}, "sites": [["Ag", "2a", 0.0942, -0.0038, 0.022], ["Ag", "2a", 0.3829, 0.6706, 0.0074], ["C", "2a", 0.1092, 0.4785, 0.2825], ["C", "2a", 0.1472, 0.5664, 0.1991], ["C", "2a", 0.2507, 0.3535, 0.3463], ["C", "2a", 0.2809, 0.7851, 0.7088], ["C", "2a", 0.3626, 0.8266, 0.805], ["C", "2a", 0.4852, 0.1711, 0.1803], ["O", "2a", 0.0519, 0.0366, 0.5376], ["O", "2a", 0.183, 0.594, 0.6889], ["O", "2a", 0.2838, 0.1025, 0.3296], ["O", "2a", 0.3213, 0.5052, 0.4074], ["O", "2a", 0.324, 0.9386, 0.6543], ["N", "2a", 0.0562, 0.7243, 0.3243], ["N", "2a", 0.2716, 0.7229, 0.8607], ["N", "2a", 0.4288, 0.4341, 0.5836], ["H", "2a", 0.0081, 0.8543, 0.5126], ["H", "2a", 0.0397, 0.3192, 0.7136], ["H", "2a", 0.0193, 0.3184, 0.2689], ["H", "2a", 0.0302, 0.6613, 0.381], ["H", "2a", 0.1429, 0.8755, 0.3373], ["H", "2a", 0.1543, -0.0086, 0.574], ["H", "2a", 0.1793, 0.3768, 0.1689], ["H", "2a", 0.1859, 0.8636, 0.8598], ["H", "2a", 0.2198, 0.5373, 0.8364], ["H", "2a", 0.2415, 0.7175, 0.2132], ["H", "2a", 0.3712, 0.6087, 0.5973], ["H", "2a", 0.385, 0.0537, 0.818], ["H", "2a", 0.3983, 0.2563, 0.6125], ["H", "2a", 0.4018, 0.4126, 0.5171], ["H", "2a", 0.4213, 0.265, 0.2219], ["H", "2a", 0.4556, 0.9751, 0.3906], ["H", "2a", 0.4949, 0.4471, 0.8015], ["S", "2a", 0.016, 0.2367, 0.8764], ["S", "2a", 0.3704, 0.1827, 0.0679]], "relaxed_in": "r²SCAN+rVV10", "starting_structure": "a measured one from the Crystallography Open Database"}, "ground_state": {"method": "r²SCAN+rVV10", "program": "dft", "energy_above_hull_meV_per_atom": 98, "magnetic_order": "none"}, "notes_on_the_results": {"notes": ["Without the coupling, neither edge is a threefold level that lies clear of the other bands, so no split-off energy is given.", "Spins at the valence edge: the band's two branches lie 7.4 meV apart. The edge lies 0.060 Å⁻¹ from the zone-boundary point k = (0.5, 0, −0.5), where time reversal makes them meet, and 2.8 meV higher than the band there. Near that point they part by 2αk, with a linear coefficient α of 0.07 eV Å along [1 0 0] and next to nothing across it. The spins keep mostly to one axis, along [3 0 −2]. Their component along it makes up 97% of their squared length, with each direction of k weighted by its splitting squared. Rashba's pattern makes up 21% of the spins' squared length, with the same weights.", "Spins at the conduction edge: the band's two branches lie within 1 meV of each other. Near Γ they have no splitting that is linear in k, or one with a coefficient under 0.05 eV Å. The fit gives about 0.039, which is too small to be resolved here."]}, "run_times": {"this_property": ["r²SCAN single point, 2 runs (70 atoms): 11 s (18 k-points) and 27 s (60 k-points) on 16 vCPUs (AMD EPYC).", "r²SCAN single point with band energies, 2 runs (70 atoms, 18 k-points): 22 s (bands at 10 k-points) and 41 s (bands at 40 k-points) on 16 vCPUs (AMD EPYC).", "r²SCAN+SOC single point with band energies (70 atoms, 18 k-points, with a search for the band edges over many further k-points): 4.1 min on 16 vCPUs (AMD EPYC).", "Together these used 93 vCPU-minutes."]}}